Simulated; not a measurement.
{"formula": "ScCo2SiC", "space_group": "Cmcm", "property": "relaxed structure and formation energy", "method": {"name": "r²SCAN", "program": "dft", "known_error": "On alloys and other crystals with few anions or none in our tests, it missed measured formation enthalpies by 0.05 eV per atom and volumes by 1.5% on average. Its competing phases and elements may have used any of our builds. Put on one zero, their energies agreed within 0.13 meV per atom in nine of ten, but about one magnetic run in fifty ended in another state."}, "notes": ["A learned potential took the relaxation's first steps, and DFT finished it. No distortion of lower symmetry was looked for, except any that an order of spins or orbitals brings, so the crystal may be unstable against one.", "The hull is built from a list of measured and predicted phases of these elements, in the same method. Most of those were relaxed by a learned potential and then loosely by DFT, which in a few left the potential's cell as it was.", "In our tests the cohesive energies of 22 transition metals missed by 0.4 eV per atom on average, and a compound carries its elements' errors in proportion.", "The states at the Fermi level are averaged over about 0.1 eV.", "Our list of phases has no other structure of this formula, so none was compared.", "r²SCAN puts the magnetic metals Cr, Fe and Co too low in energy beside many of their compounds, so one that has been made can seem unstable, most of all where that element is among its competing phases. In our tests, the formation energies of CoSb, Co₂P, Zr₂Co, HfCo₂, FeGe, FeSi and Cr₃Si lay about 0.1 to 0.2 eV per atom above measured ones, but those of Pt's alloys with Cr or Fe (CrPt₃, FePt, FePt₃ and Fe₃Pt) lay about as far below."], "values": {"formation_energy_eV_per_atom": -0.542, "energy_above_hull_meV_per_atom": 0, "cohesive_energy_eV_per_atom": 5.69, "band_gap_eV": 0.0, "states_at_fermi_level_per_eV_per_atom": 0.3, "unenhanced_sommerfeld_coefficient_mJ_per_K2_per_mol_of_atoms": 0.7, "density_g_per_cm3": 5.68, "volume_Å3_per_atom": 11.87, "magnetic_order": "none", "dimensions_of_bonding": 3, "is_polar": false, "nearest_neighbours_Å": {"Co–C": 1.72, "Co–Si": 2.27, "Sc–C": 2.45}, "neighbours": {"Sc": "4 C at 2.45 Å, 3 Si (1 at 2.85 and 2 at 2.90 Å), 10 Co (4 at 2.93, 4 at 3.06 and 2 at 3.26 Å) and 4 Sc (2 at 3.40 and 2 at 3.53 Å)", "Co": "1 C at 1.72 Å, 3 Si (1 at 2.27 and 2 at 2.29 Å), 3 Co (1 at 2.55 and 2 at 2.61 Å) and 5 Sc (2 at 2.93, 2 at 3.06 and 1 at 3.26 Å)", "Si": "6 Co (2 at 2.27 and 4 at 2.29 Å) and 3 Sc (1 at 2.85 and 2 at 2.90 Å)", "C": "2 Co at 1.72 Å (180° apart) and 4 Sc at 2.45 Å [CCo₂Sc₄ octahedron]"}, "shortest_distances_of_other_pairs_Å": {"Si–Si": 3.53}, "lowest_mixture_of_other_formulas": [{"formula": "ScCo2Si2", "space_group": "I4/mmm", "share_of_atoms": 0.5, "formation_energy_eV_per_atom": -0.72, "structure_is_from": "the Materials Project"}, {"formula": "Sc3CoC4", "space_group": "Immm", "share_of_atoms": 0.267, "formation_energy_eV_per_atom": -0.535, "structure_is_from": "the Materials Project"}, {"formula": "Co", "share_of_atoms": 0.167}, {"formula": "C", "share_of_atoms": 0.067}], "energy_above_that_mixture_meV_per_atom": -39}, "structure": {"cell": {"a": 3.529, "b": 10.294, "c": 6.536}, "sites": [["Sc", "4c", 0, 0.4547, 0.25], ["Co", "8f", 0, 0.1632, 0.055], ["Si", "4c", 0, 0.7314, 0.25], ["C", "4a", 0, 0, 0]], "relaxed_in": "r²SCAN", "before_relaxation": {"source": "a calculated one, made by putting other elements into a structure from the Materials Project or the Crystallography Open Database and relaxing it with the learned potential PET-OMat", "space_group": "Cmcm", "cell": {"a": 3.538, "b": 10.408, "c": 6.584}, "sites": [["Sc", "4c", 0, 0.4558, 0.25], ["Co", "8f", 0, 0.1633, 0.0552], ["Si", "4c", 0, 0.732, 0.25], ["C", "4a", 0, 0, 0]]}}, "notes_on_the_results": {"notes": ["Through its 4 C, Sc shares edges with 4 Sc, and corners with 4 Sc (Sc–C–Sc 180°). That count leaves out Co and Si.", "The formation energy is relative to hcp Sc (ferromagnetic in r²SCAN, unlike the real metal; the moments lower that metal by about 40 meV per Sc atom), ferromagnetic fcc Co (lower in r²SCAN than its usual form), diamond Si and graphite.", "The relaxed crystal is itself among the listed phases, one from Alexandria.", "No lower state came from starting with parallel or opposed spins.", "Its electrons could fill whole bands, but these overlap the next by at least 0.80 eV."]}, "run_times": {"relaxation_and_ground_state": ["The learned potential PET-OMat, first guess at the structure, which DFT may not use (10 atoms): 14 s on 4 vCPUs (Intel Xeon).", "r²SCAN single point, 8 runs (10 atoms): from 14 s (96 k-points, spin-polarised) to 34 s (300 k-points, spin-polarised, light settings) on 4 vCPUs (AMD EPYC), summing to 2.7 min.", "r²SCAN single point, 3 runs (spin-polarised, light settings): from 9 s (10 atoms, 300 k-points) to 17 s (20 atoms, 144 k-points) on 16 vCPUs (AMD EPYC), summing to 42 s.", "r²SCAN relaxation (10 atoms, 324 k-points, 6 steps): 11 s on 16 vCPUs (AMD EPYC).", "r²SCAN single point with band energies (10 atoms, 400 k-points, bands at 318 k-points): 16 s on 16 vCPUs (AMD EPYC).", "Together these used 30 vCPU-minutes."]}}